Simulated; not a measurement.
{"formula": "CmCuZnP2", "space_group": "P3m1", "property": "optical response and colour of a metal", "method": {"name": "r²SCAN", "program": "dft", "known_error": "In our tests on 21 metals, its reflectance near 633 nm missed the measured one by 4 percentage points in the median, but by 19 to 28 in copper, TiN and AuAl₂, and in an earlier test by 38 in VN."}, "notes": ["The spectrum is that of independent particles, without local fields or spin–orbit coupling. The free electrons' damping isn't calculated, but taken as 0.1 eV. The transitions between bands are smeared by 0.1 eV, and their lifetimes, which would smooth peaks and dips, are left out.", "A reflectance is a flat surface's at normal incidence, and the colour is that of its mirror reflection in daylight. They and ε are means over polarisations. The film is free-standing and has that mean ε, and the sunlight is AM1.5G. The sphere is far smaller than the wavelength, and a value for a range is a mean over photon energy.", "r²SCAN puts the filled d bands of Cu too high, so any transitions from them begin too low, in a true metal by some tenths of an eV. These are the figures of the magnetic order that is given, and can change much with that order. The plasma energy and colour can be far off if the moments are false. Correlation, which makes the electrons of a narrow f band heavier, is left out, so the real plasma energies are probably lower. r²SCAN misplaces the f levels of Cm, so the transitions from or to them are unreliable.", "The remaining notes are on the crystal's structure and ground state.", "Nearly all the compounds of Cm from which the hull is built are copies of like elements' compounds, so a missing competing phase is likelier than usual.", "r²SCAN can choose the wrong magnetic order in a metal."], "caution": "Some of these results are doubtful; see the notes after them.", "values": {"unscreened_plasma_energy_of_free_electrons_eV": null, "polarisation_of_plasmon_and_onset": "none, as they are those of the mean ε", "lowest_plasmon_eV": null, "interband_onset_eV": null, "reflectance_percent": {"450 nm": 44, "550 nm": 41, "633 nm": 44, "650 nm": 44}, "permittivity_at_633_nm": {"ε1": 14, "ε2": 15}, "interband_ε2": {"0.5 eV": 0.43, "0.75 eV": 1.4, "1 eV": 6.0, "1.25 eV": 11, "1.5 eV": 12, "2 eV": 15, "3 eV": 15, "5 eV": 11}, "colour_CIELAB": {"L*": 71, "a*": 3, "b*": -1, "C*": 3}, "sunlight_absorbed_by_an_opaque_piece_percent": 57, "daylight_through_a_10_nm_film_percent": 30, "width_of_hyperbolic_range_eV": 0.0, "absorption_of_a_small_sphere_in_water_um2_per_um3": {"400 to 700 nm": 9.5, "700 to 1350 nm": 2.5}, "mean_interband_ε2_from_800_to_2500_nm": 6.4}, "structure": {"cell": {"a": 3.982, "c": 6.606}, "sites": [["Cm", "1a", 0, 0, 0], ["Cu", "1b", "1/3", "2/3", 0.3475], ["Zn", "1c", "2/3", "1/3", 0.6094], ["P", "1b", "1/3", "2/3", 0.7253], ["P", "1c", "2/3", "1/3", 0.2467]], "relaxed_in": "r²SCAN", "starting_structure": "a guess, made by putting other elements into another crystal's structure, with its cell estimated from like compounds, by learned potentials and a fit to DFT's volumes"}, "ground_state": {"method": "r²SCAN", "program": "dft", "energy_above_hull_meV_per_atom": 0, "magnetic_order": "ferromagnetic", "kind_of_order_is_decided_in_this_method": false}, "notes_on_the_results": {"notes": ["In this method it is a semimetal, whose few free carriers depend on how the Fermi level is smeared. Their plasma energy comes out about 0.9 eV, which is too rough to count as a value, and the plasmon gets none either.", "Up to 8 eV, the mean ε₂ of the transitions between bands has local peaks of 15 at 2.0 eV and 15 at 2.9 eV. It is already over 1 at 0.3 eV, the lowest energy that is looked at, so no onset is given. But it falls under 1 higher up. Counting only energies below 5 eV, it stays there longest from 0.36 eV, and that stretch ends at 0.68 eV.", "The absorption of a small sphere of it in water has no strong, clear peak between 0.5 and 5 eV, but rises to 40 μm² per μm³ by 5 eV. The sphere's plasmon needs ε₁ near −3.5 and a small ε₂.", "The remaining notes are on the crystal's structure and ground state.", "The magnetic order is undecided, since the lowest states are too close to rank with confidence.", "The gap depends on the order: in r²SCAN and on the same k-points, another state, with opposed spins and no net moment, has a gap of 0.25 eV."]}, "run_times": {"this_property": ["r²SCAN single point with independent-particle optics (5 atoms, 1,536 k-points, 40 empty bands, k·p interpolation between the k-points, spin-polarised): 19 min on 16 vCPUs (Intel Xeon)."]}}